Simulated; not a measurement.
{"material": "amorphous SiO₂/largely crystalline HfO₂ with an oxide layer of 75% Dy and 25% Ta", "family": "dipole layers between amorphous silica and largely crystalline hafnia", "design": {"dopant": "Dy", "codopant": "Ta", "share": 25}, "added_cations_1e14_per_cm2": {"Dy": 5.44, "Ta": 1.81}, "method": "Learned potentials made this structure. NEP89 quenched the two films, and PET-MAD relaxed them, and then, with every mass set to 25 u, melted the middle of the stack at 5000 K, held it at 3200 K for 4.5 ps, cooled it to 1400 K in 9 ps and then to 100 K, and relaxed it. r²SCAN in our DFT code at 500 eV (PAW, Γ point, dipole correction) then relaxed it for up to 12 steps, towards 0.12 eV/Å. Atoms tagged 0 stayed where the potentials put them, and those tagged 2 moved as one body. The undoped stacks' and crystalline oxides' values were calculated beforehand in our DFT code, with the same PAW files. A threshold shift is the vacuum step of a blank, which is the same stack with a layer of HfO₂, less this stack's. The learned potential is poor for open 4f shells, so it melted Y in place of Dy, and only the DFT relaxation tells the two apart. There Dy is trivalent, with its 4f electrons held in the core, so their levels are left out of the gap.", "check_against_measurements": "This method missed its check: for six elements, differences between mean shifts were 0.32 V off, where 0.25 was allowed and predicting no change gives 0.44. That supports a large change's direction, and not its size. The other quantities are unchecked. Measured with Dy alone, in other stacks: about −0.25 V from a 1 nm cap, of which an unknown share reached the interface (Van Elshocht et al., Journal of Vacuum Science and Technology B 27, 209, 2009).", "limits": "There is no silicon channel, gate metal or fixed charge, and the layer was put at the interface by hand. The potentials have no explicit long-range electrostatics. PET-MAD's energies favour large dipoles more than r²SCAN's do, so it probably exaggerates differences between layers. The slab's free faces can set its gap. The melt's height is fixed by an assumed volume for each oxide, which the added thickness mostly repeats.", "note": "This is one small glass. Its step scatters from glass to glass by 0.6 to 1.2 V, depending on the layer, so only the mean of many is a prediction. A state's shares are as our DFT code divides it among the atoms, and another division would give other shares.", "caution": "Some of these results are doubtful; see the notes after them.", "zero_of_the_shifts": "The blank only adds HfO₂ to HfO₂, which should shift nothing, yet its vacuum step lies 0.26 ± 0.05 V from that of the stack with no layer, for an unknown cause. So the zero of these shifts is unsure by about that much, and those from the blank were mostly more negative than the measured ones.", "threshold_shift_of_all_cells_V": {"mean": -0.302, "standard_error": 0.072, "cells": 127, "mean_from_the_stack_with_no_layer": -0.039}, "r2SCAN": {"vacuum_step_hafnia_less_silica_eV": -1.835, "slab_gap_eV": 4.293, "highest_filled_state_shares": {"O": 0.95, "Si": 0.03, "Hf": 0.0, "Dy": 0.02, "Ta": 0.0}, "lowest_empty_state_shares": {"O": 0.4, "Si": 0.0, "Hf": 0.59, "Dy": 0.0, "Ta": 0.0}, "threshold_shift_V": 0.559, "largest_force_left_eV_per_angstrom": 0.428, "dopants": {"Dy": {"effective_coordination_number": 5.44, "oxygen_bond_angstrom": 2.269, "share_of_its_oxygens_on_Si": 0.27, "share_of_its_oxygens_on_Hf": 0.73}, "Ta": {"effective_coordination_number": 4.23, "oxygen_bond_angstrom": 1.881, "share_of_its_oxygens_on_Si": 0.11, "share_of_its_oxygens_on_Hf": 0.56}}, "Si_O_Si_bridges": 41, "oxygens_on_one_Si": 14, "O_O_bonds": 0}, "structure_from_the_learned_potentials": {"cell_angstrom": [10.5, 10.5, 29.0], "elements": "O O O O O O Si O Si Si Si O O O O O Si Si Si O O O O O O Si Si Si O O O Si O O O O Si O O O O Si O O O O Si Si O O Si Si O O Si O O O O O Si Si Si Si O O O Si O O O Si O O Hf O O Hf Hf Hf O O O Hf O O O O Hf O O O Hf O O Hf O O O O Hf O Hf O O Hf O O O O O O Hf Hf Hf O Hf Hf O O O Hf Hf O Hf O O O Hf O Hf O O O O O O O O Hf Hf O O Hf Dy Dy O Ta Dy O Dy O O O O Dy Ta O Dy O O O O O O O", "tags": "0100011001001011101011011001110111101000011011110111000011000001101010102222111211211221221221212221112212222111221111111222111212112121212222111111111111111111111111", "positions_angstrom": [[2.609, 7.785, 8.107], [5.567, 6.088, 11.753], [5.663, 5.964, 8.324], [4.306, 8.141, 6.159], [8.296, 1.01, 5.996], [5.692, 8.648, 11.837], [9.336, 0.119, 12.172], [8.242, 5.737, 7.319], [5.286, 4.387, 8.258], [8.708, 5.475, 10.44], [10.488, 8.053, 6.273], [6.395, 3.799, 7.248], [5.61, 3.667, 12.534], [2.153, 3.563, 5.539], [5.242, 4.008, 9.859], [1.305, 9.949, 9.107], [2.056, 3.675, 11.784], [8.825, 5.439, 5.833], [1.288, 8.293, 8.93], [3.838, 4.085, 7.596], [4.345, 1.101, 9.842], [9.244, 0.368, 15.412], [0.274, 1.742, 5.829], [9.359, 1.562, 12.896], [1.498, 9.514, 17.898], [6.728, 1.001, 6.326], [0.624, 3.317, 6.073], [10.15, 6.27, 19.275], [7.92, 6.646, 9.579], [9.704, 0.129, 10.619], [6.477, 1.127, 7.954], [5.552, 0.366, 9.05], [2.938, 2.298, 11.719], [6.631, 10.407, 10.174], [7.526, 4.472, 10.97], [6.797, 8.0, 7.343], [0.582, 3.668, 9.272], [1.538, 8.068, 5.755], [9.853, 0.628, 8.023], [2.889, 5.972, 6.084], [6.051, 10.086, 5.902], [4.385, 3.825, 13.627], [0.614, 2.087, 9.697], [4.785, 4.361, 5.179], [2.852, 10.186, 11.696], [1.817, 4.208, 10.231], [3.762, 0.941, 11.388], [0.17, 0.567, 9.383], [9.567, 6.902, 5.535], [9.745, 4.519, 9.63], [6.297, 10.123, 11.722], [5.277, 7.376, 12.719], [9.976, 4.324, 5.503], [4.895, 9.647, 8.223], [7.15, 6.618, 8.136], [6.222, 2.207, 5.342], [1.212, 5.113, 15.334], [1.211, 7.699, 10.391], [7.487, 4.775, 5.07], [0.604, 3.731, 7.627], [3.409, 4.463, 6.062], [5.507, 8.925, 6.905], [6.265, 3.812, 5.628], [5.947, 4.581, 11.224], [3.745, 7.51, 13.2], [0.049, 7.833, 7.925], [10.16, 9.47, 12.954], [2.859, 7.511, 6.523], [0.656, 3.776, 12.554], [9.984, 9.557, 5.924], [5.207, 0.711, 12.263], [9.77, 0.587, 6.416], [8.843, 3.559, 21.916], [1.85, 8.81, 21.923], [7.093, 10.223, 22.402], [3.593, 1.164, 23.93], [1.519, 0.453, 15.673], [5.602, 8.231, 16.202], [8.763, 3.154, 19.559], [5.345, 2.311, 23.504], [1.371, 6.507, 13.144], [10.448, 4.934, 20.188], [3.598, 8.855, 23.881], [0.447, 4.38, 17.006], [5.62, 6.767, 19.26], [1.846, 6.088, 22.114], [7.096, 6.414, 23.926], [0.105, 10.108, 20.262], [7.095, 4.973, 22.4], [1.846, 3.56, 21.919], [3.282, 2.113, 19.662], [5.348, 3.557, 21.917], [3.594, 10.223, 22.405], [0.328, 2.727, 18.807], [8.845, 8.808, 21.92], [2.779, 6.236, 14.569], [0.096, 6.414, 23.928], [5.343, 0.836, 22.116], [7.095, 1.165, 23.926], [3.824, 6.945, 16.504], [10.245, 5.424, 13.39], [0.208, 6.215, 17.786], [8.844, 2.311, 23.501], [3.596, 3.606, 23.875], [3.546, 4.825, 20.196], [1.847, 7.559, 23.506], [1.845, 0.838, 22.115], [0.094, 1.166, 23.928], [3.597, 6.412, 23.926], [2.273, 4.463, 17.954], [8.759, 4.462, 17.966], [8.8, 9.734, 18.104], [0.095, 10.224, 22.404], [3.595, 4.973, 22.4], [9.035, 8.846, 19.831], [3.249, 7.594, 19.28], [5.13, 8.604, 19.806], [7.091, 5.633, 18.403], [5.377, 4.558, 17.995], [7.219, 4.514, 20.133], [4.171, 2.511, 14.48], [5.346, 7.56, 23.502], [1.845, 2.31, 23.504], [0.094, 8.856, 23.879], [3.829, 5.837, 18.338], [3.614, 9.921, 20.286], [5.757, 9.198, 18.005], [8.845, 0.835, 22.113], [1.993, 3.444, 19.786], [5.343, 8.808, 21.917], [1.872, 8.978, 19.815], [7.076, 9.635, 20.205], [5.346, 6.085, 22.111], [8.592, 6.884, 19.286], [7.092, 8.856, 23.876], [8.943, 6.748, 14.46], [7.095, 3.607, 23.878], [6.873, 6.64, 16.611], [0.092, 3.607, 23.875], [0.095, 4.975, 22.401], [8.846, 7.56, 23.505], [8.846, 6.087, 22.114], [10.279, 2.711, 16.046], [7.123, 0.504, 18.498], [5.41, 1.153, 15.552], [5.264, 2.973, 19.632], [6.721, 9.683, 15.475], [2.311, 9.438, 16.154], [1.665, 8.512, 12.277], [4.689, 5.122, 14.592], [7.164, 5.458, 14.741], [4.131, 9.733, 15.838], [0.308, 7.586, 19.984], [9.377, 6.098, 11.748], [8.562, 1.806, 18.035], [8.524, 8.888, 14.469], [8.987, 2.16, 14.684], [1.771, 8.105, 15.018], [10.37, 0.807, 17.326], [8.875, 4.11, 14.245], [5.636, 1.521, 17.71], [6.212, 7.404, 14.085], [7.198, 2.298, 15.067], [7.155, 1.85, 20.029], [3.098, 4.514, 12.819], [7.752, 10.102, 12.504]]}, "structure_after_r2SCAN": {"cell_angstrom": [10.5, 10.5, 29.0], "elements": "O O O O O O Si O Si Si Si O O O O O Si Si Si O O O O O O Si Si Si O O O Si O O O O Si O O O O Si O O O O Si Si O O Si Si O O Si O O O O O Si Si Si Si O O O Si O O O Si O O Hf O O Hf Hf Hf O O O Hf O O O O Hf O O O Hf O O Hf O O O O Hf O Hf O O Hf O O O O O O Hf Hf Hf O Hf Hf O O O Hf Hf O Hf O O O Hf O Hf O O O O O O O O Hf Hf O O Hf Dy Dy O Ta Dy O Dy O O O O Dy Ta O Dy O O O O O O O", "tags": "0100011001001011101011011001110111101000011011110111000011000001101010102222111211211221221221212221112212222111221111111222111212112121212222111111111111111111111111", "positions_angstrom": [[2.609, 7.785, 8.107], [5.818, 5.828, 11.651], [5.663, 5.964, 8.324], [4.306, 8.141, 6.159], [8.296, 1.01, 5.996], [5.878, 8.422, 11.61], [9.391, -0.051, 12.149], [8.242, 5.737, 7.319], [5.286, 4.387, 8.258], [8.69, 5.333, 10.372], [10.488, 8.053, 6.273], [6.395, 3.799, 7.248], [5.774, 3.375, 12.367], [2.153, 3.563, 5.539], [5.174, 3.884, 9.798], [1.315, 9.924, 9.113], [2.169, 3.468, 11.672], [8.825, 5.439, 5.833], [1.28, 8.273, 8.92], [3.838, 4.085, 7.596], [4.43, 1.025, 9.892], [9.35, -0.066, 15.249], [0.274, 1.742, 5.829], [9.518, 1.361, 12.936], [1.505, 8.851, 17.568], [6.728, 1.001, 6.326], [0.624, 3.317, 6.073], [9.964, 5.589, 18.935], [7.932, 6.577, 9.591], [9.7, 0.077, 10.593], [6.477, 1.127, 7.954], [5.608, 0.328, 9.045], [2.984, 2.065, 11.71], [6.717, 10.353, 10.132], [7.573, 4.158, 10.588], [6.797, 8.0, 7.343], [0.666, 3.627, 9.255], [1.538, 8.068, 5.755], [9.853, 0.628, 8.023], [2.889, 5.972, 6.084], [6.051, 10.086, 5.902], [4.558, 3.576, 13.466], [0.628, 2.051, 9.692], [4.785, 4.361, 5.179], [2.929, 9.957, 11.63], [1.98, 4.072, 10.152], [3.824, 0.726, 11.387], [0.173, 0.537, 9.374], [9.567, 6.902, 5.535], [9.923, 4.578, 9.663], [6.392, 9.938, 11.643], [5.497, 7.158, 12.519], [9.976, 4.324, 5.503], [4.895, 9.647, 8.223], [7.15, 6.618, 8.136], [6.222, 2.207, 5.342], [1.391, 4.869, 14.972], [1.118, 7.609, 10.34], [7.487, 4.775, 5.07], [0.604, 3.731, 7.627], [3.409, 4.463, 6.062], [5.507, 8.925, 6.905], [6.265, 3.812, 5.628], [6.058, 4.321, 11.074], [3.963, 7.259, 12.994], [0.049, 7.833, 7.925], [10.175, 9.21, 12.823], [2.859, 7.511, 6.523], [0.752, 3.538, 12.407], [9.984, 9.557, 5.924], [5.254, 0.423, 12.3], [9.77, 0.587, 6.416], [8.708, 2.84, 21.532], [1.715, 8.091, 21.539], [6.959, 9.504, 22.018], [3.459, 0.444, 23.546], [1.638, 0.02, 15.542], [5.607, 7.778, 15.913], [8.629, 2.427, 19.184], [5.21, 1.591, 23.12], [1.504, 6.209, 12.776], [10.327, 4.248, 19.793], [3.464, 8.136, 23.498], [0.296, 4.064, 16.378], [5.472, 6.102, 18.878], [1.712, 5.369, 21.73], [6.961, 5.695, 23.542], [-0.021, 9.39, 19.873], [6.96, 4.254, 22.016], [1.711, 2.841, 21.535], [3.103, 1.463, 19.135], [5.214, 2.838, 21.533], [3.46, 9.503, 22.021], [0.083, 1.717, 19.007], [8.71, 8.088, 21.536], [2.962, 5.961, 14.242], [-0.038, 5.695, 23.544], [5.209, 0.117, 21.732], [6.961, 0.446, 23.542], [3.754, 6.577, 16.191], [10.425, 5.188, 13.25], [-0.02, 5.713, 17.428], [8.71, 1.592, 23.117], [3.462, 2.886, 23.492], [3.431, 4.124, 19.805], [1.713, 6.84, 23.122], [1.711, 0.118, 21.731], [-0.04, 0.446, 23.544], [3.462, 5.693, 23.542], [1.994, 3.888, 17.611], [8.636, 3.823, 17.636], [8.75, 9.058, 17.732], [-0.039, 9.505, 22.02], [3.461, 4.254, 22.016], [8.88, 8.155, 19.454], [3.11, 6.857, 18.984], [4.981, 7.92, 19.469], [6.941, 4.938, 18.065], [5.213, 3.9, 17.607], [7.036, 3.823, 19.775], [4.267, 2.285, 14.305], [5.211, 6.841, 23.118], [1.711, 1.591, 23.12], [-0.04, 8.136, 23.495], [3.677, 5.151, 18.017], [3.456, 9.217, 19.923], [5.522, 8.63, 17.713], [8.71, 0.115, 21.73], [1.79, 2.764, 19.383], [5.209, 8.089, 21.533], [1.726, 8.224, 19.463], [6.95, 8.945, 19.806], [5.211, 5.366, 21.727], [8.409, 6.195, 18.985], [6.958, 8.137, 23.492], [9.156, 6.46, 14.434], [6.961, 2.888, 23.494], [6.822, 6.12, 16.333], [-0.042, 2.888, 23.491], [-0.04, 4.256, 22.017], [8.711, 6.841, 23.121], [8.712, 5.368, 21.73], [10.508, 2.115, 16.096], [7.023, -0.183, 17.999], [5.47, 0.76, 15.164], [5.12, 2.272, 19.212], [6.855, 9.33, 15.578], [2.439, 8.983, 15.882], [1.69, 8.338, 12.214], [4.919, 4.893, 14.363], [7.392, 5.16, 14.48], [4.234, 9.286, 15.355], [0.14, 6.877, 19.673], [9.079, 5.758, 11.874], [8.459, 1.16, 17.565], [8.583, 8.545, 14.363], [9.1, 1.744, 14.758], [1.824, 7.822, 14.6], [10.419, 0.162, 17.28], [9.328, 3.846, 14.616], [5.538, 0.937, 17.311], [6.468, 7.216, 13.863], [7.286, 2.016, 14.866], [7.031, 1.132, 19.58], [3.26, 4.294, 12.676], [7.8, 9.968, 12.486]]}, "notes_on_the_results": {"known_limit": "Where our DFT code holds a lanthanide's 4f shell in the core, it uses pslibrary's PAW files with an added f projector. That projector was set by agreement with VASP, so a repeat in VASP isn't wholly independent. "}, "run_times": ["melt and quench of 2 cells with the learned potential PET-MAD, 64 runs (166 atoms): 2,088 to 6,981 s each on 4 vCPUs (AMD EPYC, Intel Xeon).", "r²SCAN relaxation in our DFT code, 127 runs (166 atoms): 126 to 1,321 s each on 16 vCPUs (AMD EPYC, Intel Xeon).", "HSE06 single point in our DFT code, 4 runs (166 atoms): 553 to 970 s each on 16 vCPUs (AMD EPYC, Intel Xeon)."]}